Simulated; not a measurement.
{"property": "capture of carriers at a defect's level", "host": "Hf₀.₅Zr₀.₅O₂ in hafnia's polar orthorhombic form, with Hf and Zr in alternate (001) planes", "formula": "HfZrO4", "space_group": "Pc", "defect": "Rh on a site of Hf", "symbol": "Rh_Hf", "level": "(+1/0)", "series": ["Capture at the levels of Rh_Hf in Hf₀.₅Zr₀.₅O₂ in hafnia's polar orthorhombic form, with Hf and Zr in alternate (001) planes", "Capture at the (+1/0) level of Rh_Hf in Hf₀.₅Zr₀.₅O₂ in hafnia's polar orthorhombic form, with Hf and Zr in alternate (001) planes, alone and with a neighbouring defect", "Capture at the (+1/0) level of defects on a site of Hf in Hf₀.₅Zr₀.₅O₂ in hafnia's polar orthorhombic form, with Hf and Zr in alternate (001) planes", "Capture at the (+1/0) level of Rh on a cation's site, in several hosts"], "method": "Every value is calculated by DFT, and not measured, in our plane-wave PAW DFT code. Each is under its method's name: the screened hybrid HSE06; DD-r²SCAN, which is r²SCAN with a share of 1/ε∞ = 0.205 of unscreened exact exchange; the middle-range hybrid HISS; or plain r²SCAN, whose gap is too narrow. The cell has 144 sites, on r²SCAN's lattice, with one mean-value k-point and smooth cutoffs centred on 510 eV (HSE06 and HISS) and 540 eV (DD-r²SCAN and r²SCAN). Each charge's start came from a search of many sites, shapes and spins in r²SCAN and HSE06. HSE06 relaxed those starts. To find two states that a downhill path joins, one charge's structure is then given the other charge and relaxed. Each method relaxed both states at those spins, and followed each along the line through the minima, with closed shells kept unpolarised. Lower electronic states were searched for at both minima's structures, and not at the other points. The points take a looser SCF tolerance than the default, which moved a test's energy by under 0.2 meV. Where the carrier leaves its orbital on the defect, the difference of the two curves is extended as a straight line. Levels have Kumagai and Oba's correction (Phys. Rev. B 89, 195205), and count from that method's own band edges. The ions beyond the cell are added, as a second vibration that a point charge displaces, to the relaxation energies, Huang–Rhys factors, light, barriers and cross-sections. Cross-sections follow Alkauskas, Yan and Van de Walle (Phys. Rev. B 90, 075202), on each method's anharmonic curves. All take HSE06's electron–phonon coupling with the bands within 26 meV of the edge, uncorrected for the cell's charge, and a point charge's Sommerfeld factor at HSE06's harmonic mean mass. That analysis is by our own code. There is no spin–orbit coupling, dispersion term, vibrational entropy or narrowing of the gap by vibrations.", "lab_check": {"result": "This kind missed most of the marks that were set before it was compared with measurements. Only its levels passed. The figures are HSE06's, mostly for Si, Ge and GaN, and no gate oxide or silicon nitride was checked.", "levels": "Passed in HSE06 and DD-r²SCAN, and missed in the other two. 55 of 57 were found, and missed by 0.13 eV on average (10% of the gap), and by up to 0.67. DD-r²SCAN's missed by 0.13, HISS's by 0.18 and r²SCAN's by 0.28. Differences within a host missed by 0.14 eV, which is 90% of their mean size, though those over 0.2 eV had the right sign in 93% of pairs. The only three in oxides (Ga₂O₃ and ZnO) were all about 0.4 eV too shallow (34 to 71% of their depth). HSE06's gaps of GaN and AlN are 8% too narrow, and the other hybrids' 5 to 16% too wide. Oxides' gaps may be further off.", "relaxation_energies": "Missed. 20 were too large by 0.17 eV on average (53% of the measured mean), as an offset and not a factor, and the other hybrids' were larger still. In GaN about 0.07 eV of that comes from how the measured ones are defined. Changes within a host were good to 28%, and those over 0.1 eV had the right sign in 96% of pairs. Ten phonon energies were 37% too low, largely as they leave out the ions beyond the cell.", "light": "Missed. All 16 energies were too low, by 0.45 eV on average (17%; DD-r²SCAN's missed by 12% and HISS's by 11%) and by up to 1.3 in ZnO, though changes over 0.2 eV within a host all had the right sign. Ten widths in GaN were within 11% on average, but their order was unreliable.", "cross_sections": "Missed badly. 30 of 44 got a value. The 16 that release under three times their relaxation energy were off by a median factor of 10, and by up to 10⁵. The other 14 were off by a median factor of about 6,000, and by up to 10¹⁰ or more, nearly all too low, as were all 7 at attractive centres.", "barriers": "Missed. The cross-sections' own had a value for only 11, which missed by 0.02 eV on average, or as much as their size. Of the 16 classical barriers on the curves, 8 were under 0.1 eV, and the rest were 0.12 to 2.3 eV. So a high barrier or a small cross-section here doesn't show that the real capture is slow."}, "known_error": "A random sample, of 69 levels of 25 defects, was repeated in HSE06 in a cell about twice as large, at one k-point. In gaps over 2 eV the levels moved by 0.3% of the gap on average, the relaxation energies by 1.5% of their mean and the barriers by 5% of theirs. In narrower gaps those were 1.3%, 7% and 27%, the last mostly in a few cases. Cross-sections typically moved under twofold, but at worst by over 10⁵ (in Ge). By the later, fuller set of those repeats, about one in nine distances between the minima, and one in seven Huang–Rhys factors, moved by 10% or more. Searching 26 crossings in all coordinates changed their barriers by about 20% of their mean, and lowered 5 by over 0.1 eV. In a small cell, VASP's HSE06 repeated 172 sums of the two relaxation energies to 0.3% of their mean in the wider gaps, and to 0.5% in the narrower. In one more it ended in another electronic state, and was 55% higher. A barrier that rests on an extended curve is rough. Searching 47 defects again, with three times the random moves, found a state that was over 0.1 eV lower at 5 of their 154 stable charges (3%), all in oxides.", "definitions": "Q is the mass-weighted distance along the straight line from the higher charge's minimum (x = 0) to the lower's (x = 1). A charge's relaxation energy is its energy at the other's structure above its own minimum. Its phonon energy is from the cell's curvature along Q about that minimum, and its Huang–Rhys factor counts the phonons in its relaxation. A barrier on the curves is the least classical energy at which the two states meet, with the carrier at its band's edge. Tunnelling or a crossing off the line can make a real activation energy far lower, and a repulsive centre's field adds to it. Marcus's is (released − λ)²/4λ, for the mean relaxation energy λ, where the two are within twofold. A capture is inverted if it releases more than the final charge's relaxation energy. Light's energies are vertical ones, between the level and that band's edge. They're given where they lie in the gap and both charges keep the carrier on the defect, and don't show that it glows. A width is at half height, for a Gaussian. It takes one vibration along the line for all those in the cell, and so is narrower than they would give wherever soft and stiff ones both take part. A cross-section is for direct capture by many phonons alone, into one final structure, and is the coefficient over √(3kT/m), with the density-of-states mass. It leaves out capture through excited or hydrogen-like states, other vibrations, Auger capture and light, so a real one can be far larger. The carrier is taken to be in its band, though many oxides trap holes by themselves. A host's atom between the sites, with an empty site beside it, has sometimes just swung aside by about 1 Å, with its bonds whole. A small v is a vacancy.", "notes_with_values_in_HSE06_unless_they_name_another_method": ["In this host HSE06 traps a hole with no defect, about 0.35 eV from its band's edge. So a defect binds one only by as much as its level is deeper than that."], "band_gap_eV": {"HSE06": 5.62, "DD-r²SCAN": 6.33, "HISS": 6.49, "r²SCAN": 4.47}, "level_above_valence_band_eV": {"HSE06": 1.11, "DD-r²SCAN": 1.42, "HISS": 1.33, "r²SCAN": 0.65}, "distance_between_the_minima_u½Å": {"HSE06": 2.83, "DD-r²SCAN": 2.83, "HISS": 3.06, "r²SCAN": 2.33}, "longest_move_of_an_atom_Å": {"HSE06": 0.24, "DD-r²SCAN": 0.24, "HISS": 0.26, "r²SCAN": 0.19}, "part_of_each_relaxation_energy_from_ions_beyond_the_cell_eV": 0.29, "states": [{"charge": 1, "net_spin_μB": 2, "structure_in_HSE06": "One Rh lies 0.33 Å from a 7-fold site of Hf, with 6 O at 1.80 to 2.07 Å.", "relaxation_energy_eV": {"HSE06": 0.92, "DD-r²SCAN": 0.95, "HISS": 1.03, "r²SCAN": 0.73}, "phonon_energy_meV": {"HSE06": 28, "DD-r²SCAN": 29, "HISS": 28, "r²SCAN": 29}, "Huang_Rhys_factor": {"HSE06": 26.0, "DD-r²SCAN": 26.0, "HISS": 30.0, "r²SCAN": 19.0}}, {"charge": 0, "net_spin_μB": 1, "structure_in_HSE06": "One Rh lies on a 7-fold site of Hf, with 6 O at 1.94 to 2.09 Å.", "relaxation_energy_eV": {"HSE06": 0.99, "DD-r²SCAN": 1.02, "HISS": 1.11, "r²SCAN": 0.83}, "phonon_energy_meV": {"HSE06": 28, "DD-r²SCAN": 29, "HISS": 29, "r²SCAN": 29}, "Huang_Rhys_factor": {"HSE06": 29.0, "DD-r²SCAN": 29.0, "HISS": 32.0, "r²SCAN": 22.0}}], "electron_capture": {"reaction": "Rh_Hf(+1) + e⁻ → Rh_Hf(0)", "centre": "attractive", "energy_released_eV": {"HSE06": 4.51, "DD-r²SCAN": 4.91, "HISS": 5.17, "r²SCAN": 3.82}, "barrier_rests_on_an_extended_curve_in": "r²SCAN", "barrier_on_the_curves_eV": {"HSE06": "over 2.5", "DD-r²SCAN": "over 2.5", "HISS": "over 2.5", "r²SCAN": "over 2.5"}, "Marcus's_barrier_eV": {"HSE06": "over 2.5", "DD-r²SCAN": "over 2.5", "HISS": "over 2.5", "r²SCAN": "over 2.5"}, "emitted_light_eV": {"HSE06": 3.52, "DD-r²SCAN": 3.88, "HISS": 4.05, "r²SCAN": 2.99}, "its_width_at_0_K_eV": {"HSE06": 0.49, "DD-r²SCAN": 0.5, "HISS": 0.51, "r²SCAN": 0.47}, "absorbed_light_that_frees_the_carrier_eV": {"HSE06": 5.43, "DD-r²SCAN": 5.85, "HISS": 6.19}, "doubts_on_the_cross_section": "In HSE06 the capture releases over three times its relaxation energy, where one vibration gives far too little, and other routes usually take over. An attractive centre often captures much faster through its hydrogen-like states.", "direct_multiphonon_cross_section_at_300_K_cm²": {"HSE06": "under 1e-24", "DD-r²SCAN": "under 1e-24", "HISS": "under 1e-24", "r²SCAN": "under 1e-24"}, "in_HSE06": {"coupling_eV_per_u½Å": 0.015, "coupling_taken_at": "Rh_Hf(0)", "Sommerfeld_factor_at_300_K": 9.2}}, "hole_capture": {"reaction": "Rh_Hf(0) + h⁺ → Rh_Hf(+1)", "centre": "neutral", "energy_released_eV": {"HSE06": 1.11, "DD-r²SCAN": 1.42, "HISS": 1.33, "r²SCAN": 0.65}, "barrier_rests_on_an_extended_curve_in": "HSE06, DD-r²SCAN and HISS", "barrier_on_the_curves_eV": {"HSE06": 0.01, "DD-r²SCAN": 0.08, "HISS": 0.02, "r²SCAN": 0.0}, "Marcus's_barrier_eV": {"HSE06": 0.01, "DD-r²SCAN": 0.05, "HISS": 0.02, "r²SCAN": 0.01}, "emitted_light_eV": {"HSE06": 0.19, "DD-r²SCAN": 0.48, "HISS": 0.3}, "absorbed_light_that_frees_the_carrier_eV": {"HSE06": 2.1, "DD-r²SCAN": 2.45, "HISS": 2.44, "r²SCAN": 1.48}, "doubts_on_the_cross_section": "A value over 1.7e-14 cm² passes what s-wave scattering allows at 300 K, so it only shows that the capture is very fast.", "direct_multiphonon_cross_section_at_300_K_cm²": {"HSE06": 2.1e-14, "DD-r²SCAN": 4.2e-15, "HISS": 1.6e-14, "r²SCAN": 1.9e-14}, "its_range_among_the_hybrids_in_decades": 0.7, "in_HSE06": {"coupling_eV_per_u½Å": 0.03, "coupling_taken_at": "Rh_Hf(+1)", "Sommerfeld_factor_at_300_K": 1.0, "coefficient_at_300_K_cm³_per_s": 1.5e-07, "cross_section_cm²": {"150 K": 2.9e-14, "450 K": 1.7e-14}, "its_activation_energy_near_300_K_eV": -0.01}}, "agreement_between_methods": {"the_level_lies": {"in the gap's lower half": "HSE06, DD-r²SCAN, HISS and r²SCAN"}, "the_lower_barrier_on_the_curves_is": {"the hole's": "HSE06, DD-r²SCAN, HISS and r²SCAN"}, "the_electron's_capture_is": {"inverted": "HSE06, DD-r²SCAN, HISS and r²SCAN"}, "the_hole's_capture_is": {"inverted": "HSE06, DD-r²SCAN and HISS", "not inverted": "r²SCAN"}, "range_of_λ_among_the_hybrids_as_percent_of_its_mean": 11}, "atoms_in_HSE06": {"orbital_that_takes_the_carrier": "By Löwdin's projections at x = 0.5 and one k-point, which can make like atoms differ, it has 54% on Rh1 (mostly d), 20% on O1 (mostly p) and 6% on O2 (mostly p), and 1% on the half of the atoms that is furthest from the defect.", "bonds_and_near_distances_that_change_most_Å_from_+1_to_0": ["Zr1–O1 2.511 → 2.217", "Hf1–O1 2.480 → 2.223", "O1–Rh1 1.799 → 1.975", "Zr1–O7 2.183 → 2.288", "O8–Hf1 2.043 → 2.118", "Hf1–O9 2.242 → 2.310"], "columns": "atom | place at x = 0, in Å from the defect's middle | move to x = 1, in Å | moments at x = 0 and 1, in μB | Bader charges likewise", "nearest_atoms": ["Rh1 | 0.00 0.00 0.00 | -0.06 -0.01 -0.02 | 1.07 0.70 | 1.89 1.73", "O1 | -1.03 -1.25 -0.78 | -0.06 -0.22 -0.07 | 0.59 0.10 | -0.86 -1.18", "O2 | 1.55 -0.88 -0.79 | -0.06 -0.08 -0.10 | 0.05 -0.01 | -1.17 -1.22", "O3 | 0.24 -0.93 1.71 | 0.02 -0.02 -0.06 | 0.04 0.06 | -1.17 -1.17", "O4 | 1.05 1.34 1.06 | -0.04 0.02 0.00 | 0.03 0.00 | -1.25 -1.25", "O5 | 0.67 1.32 -1.41 | 0.02 0.01 0.00 | 0.07 0.09 | -1.22 -1.25", "O6 | -1.52 1.03 0.95 | -0.06 -0.01 0.03 | 0.02 0.00 | -1.24 -1.26", "Zr1 | -0.55 -2.65 -2.81 | -0.01 0.06 0.12 | 0.01 0.00 | 2.73 2.74", "Hf1 | -2.98 -2.63 -0.11 | 0.09 0.06 -0.04 | 0.01 0.00 | 2.77 2.78", "O7 | 0.99 -3.62 -4.01 | 0.02 -0.01 0.02 | 0.00 0.00 | -1.38 -1.38", "O8 | -4.28 -3.64 1.10 | 0.03 0.02 -0.02 | 0.00 0.00 | -1.37 -1.38", "O9 | -4.50 -3.63 -1.42 | 0.01 0.01 -0.02 | 0.00 0.00 | -1.39 -1.39"]}, "curves_in_HSE06": {"columns": "x | Q in u½Å | the cell's energy in eV above its own minimum, of Rh_Hf(+1) | of Rh_Hf(0). Brackets mark a point that the curve leaves out, as one charge's electrons are changing their state there or before it, and a dash one that wasn't obtained.", "points": ["-1.58 | -4.47 | 2.628 | 5.882", "-1.21 | -3.42 | 1.429 | 4.079", "-0.84 | -2.37 | 0.631 | 2.662", "-0.45 | -1.26 | 0.165 | 1.559", "0.00 | 0.00 | 0.000 | 0.708", "0.25 | 0.71 | 0.045 | 0.392", "0.50 | 1.42 | 0.172 | 0.174", "0.75 | 2.13 | 0.372 | 0.044", "1.00 | 2.83 | 0.634 | 0.000", "1.45 | 4.10 | (1.213) | 0.170", "1.82 | 5.16 | – | 0.644", "2.16 | 6.13 | – | 1.439", "2.50 | 7.08 | – | 2.640"]}, "host_crystal": {"primitive_cell_Å": ["0.0000 5.0511 0.0000", "-0.0077 0.0000 5.0781", "5.2654 0.0000 -0.0080"], "supercell_matrix": [[-2, 1, -1], [1, -2, -1], [-1, -2, 1]], "nearest_image_Å": 12.5, "means_over_directions_in_r²SCAN": {"optical_permittivity": 4.88, "static_permittivity": 23.6, "mean_longitudinal_optical_phonon_meV": 83}, "masses_of_one_band_and_valley_in_HSE06": {"electron": {"density_of_states": 1.8, "harmonic_mean": 1.8}, "hole": {"density_of_states": 2.5, "harmonic_mean": 1.7}}}, "run_times": ["HSE06 relaxation and search for lower electronic states in our DFT code, 3 runs (144 atoms): 40 to 47 s each on one H100.", "HSE06 in our DFT code: both charges' relaxations, the points of both curves, and the searches for lower electronic states (144 atoms): 320 s on one H100.", "HSE06 relaxation of the perfect supercell, and band edges in the primitive cell, in our DFT code (144 atoms): 24 s on one H200.", "HSE06 electron–phonon couplings with the band edges in our DFT code (144 atoms): 195 s on one H100.", "DD-r²SCAN in our DFT code: both charges' relaxations, the points of both curves, and the searches for lower electronic states (144 atoms): 430 s on one H100.", "DD-r²SCAN relaxation of the perfect supercell, and band edges in the primitive cell, in our DFT code (144 atoms): 24 s on one H200.", "HISS in our DFT code: both charges' relaxations, the points of both curves, and the searches for lower electronic states (144 atoms): 409 s on one H100.", "HISS relaxation of the perfect supercell, and band edges in the primitive cell, in our DFT code (144 atoms): 34 s on one H200.", "r²SCAN in our DFT code: both charges' relaxations, the points of both curves, and the searches for lower electronic states (144 atoms): 1,461 s on 32 vCPUs (AMD EPYC 9755).", "r²SCAN relaxation of the perfect supercell, and band edges in the primitive cell, in our DFT code (144 atoms): 17 s on 32 vCPUs (AMD EPYC)."]}